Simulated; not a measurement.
{"formula": "NdRhSi2", "space_group": "Cmcm", "property": "surface energy and work function", "of": {"face": "(0 1 0)", "termination": "Si, with Nd at 1.09 Å beneath it as cut"}, "method": {"name": "r²SCAN on a slab", "program": "our DFT code", "known_error": "In our r²SCAN tests, work functions were 0.2 eV too low on average and up to 0.7 (37 faces of 16 crystals), and five elements' mean surface energies within 21% of measurement; compounds' are untested."}, "notes": ["The surface stress is rough: in our test on one face of a metal, it went from 0.8 to 1.9 N/m with the mesh and the thickness.", "The cut breaks 22.5 Nd–Si (3.23 Å) and 11.2 Si–Si (2.48 Å) bonds per nm², for the two new faces together.", "The slab is bare and stoichiometric. A learned potential (PET-OMat) chose its cut and starting positions, from which r²SCAN relaxed it. A reconstruction may have been missed, and no other thickness was tried.", "The remaining notes are on the crystal's structure and ground state.", "Nd is calculated as trivalent, with its 4f electrons held in the core, so their moment and levels are left out. Its PAW file is pslibrary's, regenerated with an added f projector that was set by agreement with VASP."], "values": {"surface_energy_J_per_m2": 1.66, "work_function_eV": 4.56, "tensile_surface_stress_averaged_over_directions_N_per_m": 0.3, "outer_atoms_move_out_from_slab_middle_A": {"Si": -0.13}}, "structure": {"cell": {"a": 4.26, "b": 16.739, "c": 4.175}, "sites": [["Nd", "4c", 0, 0.1052, 0.25], ["Rh", "4c", 0, 0.3198, 0.25], ["Si", "4c", 0, 0.4602, 0.25], ["Si", "4c", 0, 0.7505, 0.25]], "relaxed_in": "r²SCAN", "starting_structure": "a calculated one from the Materials Project", "slab": {"atoms": 16, "thickness_A": 16.7, "surface_cell": {"a": 4.17, "b": 4.26, "gamma": 90.0}}}, "ground_state": {"method": "r²SCAN", "program": "our DFT code", "energy_above_hull_meV_per_atom": 6, "magnetic_order_without_4f_moments": "none"}, "notes_on_the_results": {"notes": ["Another cut of this face gives 1.67 J/m², as the mean of its two sides.", "Another cut of this face gives 1.81 J/m², as the mean of its two sides.", "Another cut of this face gives 1.71 J/m², as the mean of its two sides."]}, "run_times": {"this_property": ["The learned potential PET-OMat, first guess at the structure, which DFT may not use (8 atoms): 12 s on 4 vCPUs (AMD EPYC).", "The learned potential PET-OMat, screening and relaxations of candidate slabs, 3 runs (at most 112 atoms): from 34 s (1 face) to 3.2 min (13 faces) on 16 vCPUs (AMD EPYC), summing to 4.6 min.", "Our DFT code, r²SCAN relaxation in a fixed cell, 6 runs (cell with vacuum): from 14 s (16 atoms, 81 k-points, 4 steps) to 59 s (32 atoms, 45 k-points, 6 steps) on 16 vCPUs (AMD EPYC), summing to 4.1 min.", "Our DFT code, r²SCAN single point, 11 runs: from 17 s (8 atoms, 1,352 k-points) to 62 s (32 atoms, 100 k-points, cell with vacuum) on 16 vCPUs (AMD EPYC), summing to 6.5 min.", "Together these used 4.1 vCPU-hours.", "These runs were for 6 cuts of its faces together."]}}